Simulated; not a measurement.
{"formula": "URhGa5", "space_group": "P4/mmm", "property": "surface energy and work function", "of": {"face": "(1 1 2)", "termination": "2 Ga, with URhGa at 0.25 Å beneath it as cut"}, "method": {"name": "r²SCAN on a slab", "program": "dft", "known_error": "In our r²SCAN tests on four faces of Fe and Ni, work functions were 0.25 to 1.0 eV too low, and Fe's mean surface energy matched measurement; other magnets' are untested."}, "notes": ["The slab was started in the crystal's magnetic order, and no other was tried at the face.", "Its f electrons can settle in other orbitals than the crystal's, which isn't checked directly. In our tests that moved a metal's surface energy by about 0.1 J/m², and made an oxide's far too high.", "The surface stress is rough: in our test on one face of a metal, it went from 0.8 to 1.9 N/m with the mesh and the thickness.", "The moments are sizes, for each element's outermost atoms, however deep those lie. Each is within a sphere whose radius is about 0.4 of its atom's shortest bond, so a change in that bond at the face changes the value by that alone.", "The cut breaks 18.0 Ga–Ga (2.69 to 3.03 Å), 10.8 U–Ga (3.00 to 3.03 Å), 7.2 Rh–Ga (2.53 Å) and 3.6 U–Rh (3.44 Å) bonds per nm², for the two new faces together.", "The slab is bare and stoichiometric. A learned potential (PET-OMat) chose its cut and starting positions, from which r²SCAN relaxed it. A reconstruction may have been missed, and no other thickness was tried.", "The values leave out spin–orbit coupling.", "The remaining notes are on the crystal's structure and ground state.", "A partly filled 5f shell has several states in r²SCAN, and a calculation can end in one that is up to 0.1 eV per atom above the lowest, with another gap and another ranking of the magnetic orders. In our tests, r²SCAN's volumes for metals with moments on uranium ran from 4% too small to 7% too large.", "DFT can miss strong correlation in the 5f bands of uranium, so the real states at the Fermi level may be quite different.", "r²SCAN can give a metal moments that are too large, or that the real one lacks, and can choose the wrong order."], "caution": "Some of these results are doubtful; see the notes after them.", "values": {"surface_energy_J_per_m2": 1.39, "work_function_eV": 4.07, "tensile_surface_stress_averaged_over_directions_N_per_m": 1.1, "outer_atoms_move_out_from_slab_middle_A": {"Ga": 0.02}, "moment_within_spheres_of_topmost_atoms_μB": {"U": 2.41}, "their_moment_within_spheres_in_the_crystal_μB": {"U": 2.21}}, "structure": {"cell": {"a": 4.29, "c": 6.878}, "sites": [["U", "1a", 0, 0, 0], ["Rh", "1b", 0, 0, 0.5], ["Ga", "1c", 0.5, 0.5, 0], ["Ga", "4i", 0, 0.5, 0.3041]], "relaxed_in": "r²SCAN", "starting_structure": "a calculated one from the Materials Project", "slab": {"atoms": 70, "thickness_A": 11.4, "surface_cell": {"a": 6.07, "b": 18.34, "gamma": 90.0}}}, "ground_state": {"method": "r²SCAN", "program": "dft", "energy_above_hull_meV_per_atom": 0, "magnetic_order": "antiferromagnetic"}, "notes_on_the_results": {"notes": ["Those differ slightly, which adds to the error of any difference between the runs, and can by itself fail a check.", "The remaining notes are on the crystal's structure and ground state.", "The ground state's moments on uranium are the spins alone, without the orbital moments that spin–orbit coupling brings. The real moments on uranium, and their order, may be quite different, and in many such metals they vanish.", "Spin–orbit coupling takes the ground state's density of states at the Fermi level from 0.38 to 0.23 per eV per atom."]}, "run_times": {"this_property": ["The learned potential PET-OMat, first guess at the structure, which DFT may not use (14 atoms): 9 s on 4 vCPUs (AMD EPYC).", "The learned potential PET-OMat, screening and relaxations of candidate slabs, 3 runs (at most 96 atoms): from 36 s (1 face) to 3.8 min (12 faces) on 16 vCPUs (AMD EPYC), summing to 5.7 min.", "r²SCAN relaxation in a fixed cell, 2 runs (spin-polarised, cell with vacuum): 32 min (42 atoms, 25 k-points, 5 steps) and 55 min (70 atoms, 12 k-points, 6 steps) on 16 vCPUs.", "r²SCAN single point, 2 runs (spin-polarised, cell with vacuum): 29 min (42 atoms, 49 k-points) and 2.5 h (70 atoms, 27 k-points) on 16 vCPUs (Intel Xeon).", "r²SCAN single point, 6 runs (spin-polarised): from 24 s (28 atoms, 81 k-points, cell with vacuum) to 6.9 min (56 atoms, 45 k-points, cell with vacuum) on 16 vCPUs, summing to 22 min.", "r²SCAN relaxation in a fixed cell, 2 runs (spin-polarised, cell with vacuum): 64 s (28 atoms, 36 k-points, 5 steps) and 3.4 min (56 atoms, 18 k-points, 4 steps) on 16 vCPUs.", "Together these used 80 vCPU-hours.", "These runs were for 4 cuts of its faces together."]}}